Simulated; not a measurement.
{"formula": "AgReO2F4", "space_group": "P-42_1m", "property": "effective masses", "method": {"name": "r²SCAN+rVV10 without spin–orbit coupling or phonons, as the bare bands' conductivity masses, averaged over each edge's carriers at 300 K", "program": "The DFT code and BoltzTraP2 26.3.1"}, "notes": ["A carrier's mass is the harmonic mean over directions.", "The distance to the next band is the least at one k-point, among the states within 0.1 eV of the edge.", "Spin–orbit coupling on its heavy atoms can change the masses markedly.", "Values are capped at 50 mₑ. A heavier mass is only rough, and the interpolation's noise can make it far too light.", "Coordinates of k are in the reciprocal axes of the conventional cell.", "The remaining notes are on the crystal's structure and ground state.", "r²SCAN+rVV10 puts Cu's and Ag's filled d levels too high, so such a compound's gap is typically 1 to 2 eV too narrow, and can close.", "With spin–orbit coupling a gap in r²SCAN+rVV10 is usually too narrow, so it needn't be nearer the real one than the gap without."], "caution": "Some of these results are doubtful; see the notes after them.", "structure": {"cell": {"a": 4.911, "c": 9.657}, "sites": [["Ag", "2c", 0, 0.5, 0.0771], ["Re", "2c", 0, 0.5, 0.6924], ["O", "4e", 0.1907, 0.6907, 0.5851], ["F", "4e", 0.1767, 0.6767, 0.8604], ["F", "4e", 0.2352, 0.7352, 0.272]], "relaxed_in": "r²SCAN+rVV10", "starting_structure": "a calculated one, made by putting other elements into a structure from the Materials Project or the Crystallography Open Database and relaxing it with the learned potential PET-OMat"}, "values": {"electron_mass_mₑ": 16, "electron_masses_by_direction_mₑ": {"in the ab plane": 11, "along c": "over 50"}, "electron_density_of_states_mass_mₑ": 18, "effective_density_of_conduction_states_at_300_K_per_cm3": 2e+21, "conduction_bottom_at": "M", "distance_to_the_next_conduction_band_eV": 0.0, "hole_mass_mₑ": 7.8, "hole_masses_by_direction_mₑ": {"in the ab plane": 5.3, "along c": "over 50"}, "hole_density_of_states_mass_mₑ": 17, "effective_density_of_valence_states_at_300_K_per_cm3": 1.7e+21, "valence_top_at": "near k = (0.46, 0, 0.48)", "distance_to_the_next_valence_band_eV": 0.0}, "ground_state": {"method": "r²SCAN+rVV10", "program": "dft", "energy_above_hull_meV_per_atom": 0, "magnetic_order": "none"}, "notes_on_the_results": {"notes": ["Electrons, whose edge lies at M: 10.8 mₑ in the ab plane and over 660 along c, with a harmonic mean of 16.1. Their density-of-states mass, with all bands and valleys, is 18.3 mₑ. Two bands meet at the edge, to within 5 meV.", "Holes, whose edge lies at a point near k = (0.46, 0, 0.48): 5.31 mₑ in the ab plane and 120 along c, with a harmonic mean of 7.80. Their density-of-states mass, with all bands and valleys, is 16.6 mₑ. At the edge's own wavevector, the next band lies 0.01 eV lower. Among the states within 0.1 eV of the edge, that vertical distance falls to zero."], "on_the_method": {"known_error": "We have no test on bands as narrow as its electrons' and holes', whose masses depend strongly on the functional, and whose real carriers often hop as small polarons."}}, "run_times": {"this_property": ["r²SCAN+rVV10 single point with band energies, 5 runs (16 atoms, 75 k-points): from 7 s (bands at 32 k-points) to 26 s (bands at 320 k-points) on 16 vCPUs (AMD EPYC), summing to 83 s.", "r²SCAN+rVV10 single point with band energies (16 atoms, 75 k-points, bands at 1 k-point): 8 s on 4 vCPUs (AMD EPYC).", "BoltzTraP2, band interpolation and Boltzmann transport (16 atoms, 8 bands, 223 irreducible k-points): 6 s on 4 vCPUs (Intel Xeon).", "Together these used 23 vCPU-minutes."]}}